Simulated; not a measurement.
{"formula": "Cu2Au5Ga", "space_group": "I4/mmm", "property": "orbital make-up of the electronic states", "method": {"name": "r²SCAN, with Löwdin's projections of the states", "program": "our DFT code", "known_error": "In our tests on 61 crystals, our DFT code and VASP agreed within 0.05 eV on a centre and 1 point on a share nine times in ten, but another choice of orbitals often changes a share by 10 to 60% of itself, and typically moves a centre by 0.1 eV, or by 0.3 for an early metal's d and 0.7 for a metal's p."}, "notes": ["Our DFT code projects the states on free atoms' orbitals, made orthogonal by Löwdin's method, and our own script averages over energy, so counts and shares are approximate.", "A shell's centre is the mean energy of the middle 80% of its filled states, over all its element's atoms, and its marks are the means around their 10% and 90% points. Its count includes its share of the bonds, so a formally empty shell has one too.", "Energies are from the Fermi level, and states are counted down to −12 eV, or −17 for Ga 4s and Ga 4p. A shell may have gaps between its marks, so its centre is a mean and needn't be a level. Weight in a distant band can pull a mark far out, and the centre too.", "Densities of states are of both spins, and are converged to about 5%, except beside narrow peaks and in dips. Those at the Fermi level are averaged over about 0.1 eV, so beside a steep edge they take in its tail.", "These states are calculated without spin–orbit coupling, which would split Au 5d."], "caution": "Some of these results are doubtful; see the notes after them.", "structure": {"cell": {"a": 5.729, "c": 7.748}, "sites": [["Cu", "4c", 0, 0.5, 0], ["Au", "2a", 0, 0, 0], ["Au", "8f", 0.25, 0.25, 0.25], ["Ga", "2b", 0, 0, 0.5]], "relaxed_in": "r²SCAN", "starting_structure": "a calculated one from the Alexandria database"}, "values": {"filled_shells": {"Cu 3d": {"electrons_per_atom": 9.8, "centre_eV": -2.49, "lower_mark_eV": -4.2, "upper_mark_eV": -1.9}, "Au 5d": {"electrons_per_atom": 9.7, "centre_eV": -4.78, "lower_mark_eV": -6.7, "upper_mark_eV": -2.5}, "Ga 4s": {"electrons_per_atom": 1.5, "centre_eV": -6.6, "lower_mark_eV": -9.6, "upper_mark_eV": -1.3}, "Ga 4p": {"electrons_per_atom": 2.5, "centre_eV": -4.25, "lower_mark_eV": -7.5, "upper_mark_eV": -0.4}}, "states_at_the_fermi_level_per_eV_per_atom": 0.29, "mean_states_per_eV_per_atom_in_ranges_from_the_fermi_level": {"−1.5 to 0 eV": 0.32, "−0.3 to 0 eV": 0.37, "0 to 0.3 eV": 0.25, "0 to 1.5 eV": 0.26}, "shares_at_the_fermi_level_percent": {"Au 5d": 21, "Ga 4p": 19, "Cu 3d": 9, "Ga 4s": 5, "the rest": 45}, "states_at_the_fermi_level_per_eV_per_atom_of_its_element": {"Cu 3d": 0.11, "Au 5d": 0.097, "Ga 4s": 0.12, "Ga 4p": 0.45}}, "ground_state": {"method": "r²SCAN", "program": "our DFT code", "energy_above_hull_meV_per_atom": 49, "magnetic_order": "none"}, "notes_on_the_results": {"notes": ["Within 1.5 eV of the Fermi level the density of states, per eV and atom and averaged over about 0.1 eV, is highest (0.44) at the lower end of that range. Within 1.5 eV of the Fermi level it is lowest (0.21) at −0.95 eV.", "The rest of the states lies in shells that aren't named, such as most elements' outer s, or in no orbital, as between the atoms. At the Fermi level it is so large that the named shells are a poor description. Most metals' empty p shells aren't projected on, so their neighbours' counts and shares take in part of that weight."]}, "run_times": {"this_property": ["Our DFT code, r²SCAN single point with density of states (8 atoms, 9×9×9 k-mesh, 16×16×16 k-mesh for the density of states): 16 s on 16 vCPUs (AMD EPYC)."]}}